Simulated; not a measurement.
{"formula": "C16H12Cl2N2S3", "space_group": "C2/c", "property": "band gap", "method": {"name": "HSE06, without phonons or spin–orbit coupling, but for the values that name the coupling", "program": "dft", "known_error": ""}, "notes": ["Coordinates of k are in the reciprocal axes of the conventional cell."], "structure": {"cell": {"a": 17.132, "b": 5.58, "c": 17.258, "beta": 91.77}, "sites": [["C", "8f", 0.02, 0.0953, 0.3166], ["C", "8f", 0.0858, 0.228, 0.9221], ["C", "8f", 0.1672, 0.2291, 0.8922], ["C", "8f", 0.1799, 0.2494, 0.1596], ["C", "8f", 0.1894, 0.41, 0.8416], ["C", "8f", 0.2028, 0.4295, 0.1096], ["C", "8f", 0.2218, 0.0567, 0.9168], ["C", "8f", 0.2344, 0.0794, 0.1838], ["H", "8f", 0.0495, 0.3649, 0.8936], ["H", "8f", 0.0861, 0.2636, 0.9844], ["H", "8f", 0.1207, 0.2456, 0.1793], ["H", "8f", 0.1466, 0.4578, 0.3224], ["H", "8f", 0.2054, 0.0856, 0.4559], ["H", "8f", 0.2173, 0.0619, 0.7229], ["N", "8f", 0.0122, 0.3118, 0.2877], ["S", "4e", 0, 0.8676, 0.25], ["S", "8f", 0.0362, 0.0602, 0.4154], ["Cl", "8f", 0.1339, 0.3578, 0.5792]], "relaxed_in": "r²SCAN+rVV10", "starting_structure": "a measured one from the Crystallography Open Database"}, "values": {"band_gap_eV": 3.76, "gap_type": "indirect", "valence_top_at": "zone-boundary point k = (0.5, 0.5, 0)", "conduction_bottom_at": "zone-boundary point k = (1, 0, 0)", "least_direct_gap_eV": 3.81, "least_direct_gap_at": "zone-boundary point k = (1, 0, 0)", "band_gap_with_spin_orbit_eV": 3.76}, "ground_state": {"method": "r²SCAN+rVV10", "program": "dft", "energy_above_hull_meV_per_atom": 303, "band_gap_eV": 2.98, "magnetic_order": "none"}, "notes_on_the_results": {"notes": ["Spin–orbit coupling doesn't change the gap in r²SCAN on this structure, and so is taken not to change HSE06's."]}, "run_times": {"this_property": ["HSE06 single point with band energies (70 atoms, 15 k-points, bands at 5 k-points): 47 s on 32 vCPUs (Intel Xeon).", "r²SCAN single point, 2 runs (70 atoms): 11 s (15 k-points) and 35 s (60 k-points) on 16 vCPUs (Intel Xeon).", "r²SCAN single point with band energies, 3 runs (70 atoms, 15 k-points): from 19 s (bands at 15 k-points) to 51 s (bands at 38 k-points) on 16 vCPUs (Intel Xeon), summing to 91 s.", "r²SCAN+SOC single point with band energies (70 atoms, 15 k-points, with a search for the band edges over many further k-points): 40 s on 16 vCPUs (Intel Xeon).", "Together these used 72 vCPU-minutes.", "Of these, the runs added for a study of the band edges with spin–orbit coupling (methods run: r²SCAN, r²SCAN+SOC) used 47 vCPU-minutes.", "A calculation may also rest on runs that weren't added for it."]}}